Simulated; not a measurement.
{"formula": "Cs3ZnCl5", "space_group": "I4/mcm", "property": "lattice thermal conductivity", "of": {"temperature_K": 300}, "method": {"name": "the phonons' Boltzmann equation with three-phonon, four-phonon and isotope scattering, and wave-like tunnelling between branches, on forces from r²SCAN+rVV10", "program": "The DFT code, phono3py 4.13 and FourPhonon 1.3, with our own scripts for the force constants", "known_error": "In our tests near 300 K, some in PBEsol, crystals that were too anharmonic for this method or had imaginary modes came out at 0.3 to 4 times the measured value."}, "notes": ["An element's sites are numbered in the order in which the structure lists them.", "Wavevectors q are in the reciprocal axes of the conventional cell.", "The remaining notes are on the crystal's structure and ground state.", "The gap of a halide in r²SCAN+rVV10 is typically 25 to 35% too narrow, by our tests."], "caution": "Some of these results are doubtful; see the notes after them.", "values": {"conductivity_W_per_m_K": null}, "structure": {"cell": {"a": 9.095, "c": 14.392}, "sites": [["Cs", "4a", 0, 0, 0.25], ["Cs", "8h", 0.161, 0.661, 0], ["Zn", "4b", 0, 0.5, 0.25], ["Cl", "4c", 0, 0, 0], ["Cl", "16l", 0.1423, 0.6423, 0.342]], "relaxed_in": "r²SCAN+rVV10", "starting_structure": "a measured one from the Crystallography Open Database"}, "ground_state": {"method": "r²SCAN+rVV10", "program": "dft", "energy_above_hull_meV_per_atom": 0, "magnetic_order": "none"}, "notes_on_the_results": {"notes": ["The conductivity isn't settled, since in displacements as large as thermal motion's at 300 K the cubic forces are 31.5% of the harmonic ones, and we trust force constants of the lattice at rest only up to 30%. The fitted force constants give no imaginary phonon.", "Its phonons' widths are on average 8.4% of their frequencies, where we trust this perturbation theory only up to 8%. Without four-phonon scattering, whose calculated rates are unsure once they are so high, the mean width would be 5.2%. The solution itself came to 0.42 W/(m K), as a mean over directions. That and the figures below may be far off, and count as no values. In our tests, crystals that were too anharmonic mostly came out at 0.4 to 0.9 times their measured conductivities, but CuI at 4 times. The force constants were fitted to the forces in 66 randomly displaced supercells, with Born charges found by perturbation theory with r²SCAN.", "By direction, the solution came to 0.37 W/(m K) in the plane of a and b, and 0.50 along c.", "The heat capacity is 1.21 MJ/(m³ K). In displacements as large as classical thermal motion's, the cubic forces are 31% of the harmonic ones. The strongest bonds set that figure, which says little of a loosely held atom. Over all the modes, most of which carry little heat, the phonons' widths are on average 8.4% of their frequencies, and would be 5.2% without four-phonon scattering. Four-phonon collisions make 18% of the scattering of those that carry the heat.", "Half of the heat is carried by phonons below 26 cm⁻¹, and nine tenths below 61, in a spectrum that reaches 310 and whose widest gap runs from 152 to 288. Half is carried by free paths of over 5.9 nm, in modes that hold 1.0% of the heat capacity. Half is carried by phonons that are faster than 1.5 km/s, and half by those that live longer than 3.7 ps. These medians follow whichever modes still carry the heat, so more scattering can raise them.", "By frequency, in steps of 10 cm⁻¹ from zero, the shares of the heat are 7, 25, 26, 17, 7, 7, 2, 3 and 2%, with 4% above 90. By branch, counted from the lowest at each wavevector, the first 6 carry 23, 22, 23, 6, 3 and 1%, and the other 48 together 22%.", "These are the 8 modes with the largest shares of the heat on this mesh of 490 wavevectors, each with its number of equivalent wavevectors, its frequency, speed and lifetime, and their joint share: branch 3 at q = (1/7, 0, 1/5), ×8, 21 cm⁻¹, 2.9 km/s, 7.7 ps, 4.2%; branch 3 at q = (0, 0, 1/5), ×2, 13 cm⁻¹, 2.7 km/s, 29 ps, 3.6%; branch 3 at q = (1/7, 0, 0), ×4, 14 cm⁻¹, 2.6 km/s, 12 ps, 3.4%; branch 1 at q = (1/7, 0, 0), ×4, 9 cm⁻¹, 1.7 km/s, 23 ps, 2.8%; branch 2 at q = (1/7, 0, 0), ×4, 10 cm⁻¹, 1.9 km/s, 18 ps, 2.6%; branch 2 at q = (1/7, 0, 1/5), ×8, 13 cm⁻¹, 1.7 km/s, 13 ps, 2.5%; branch 3 at q = (1/7, 1/7, 1/5), ×8, 26 cm⁻¹, 2.8 km/s, 4.9 ps, 2.2%; branch 3 at q = (1/7, 1/7, 0), ×4, 20 cm⁻¹, 2.7 km/s, 8.2 ps, 2.0%. The modes nearest Γ also stand for the longer waves that the mesh misses, so their shares, and those of the lowest frequencies, depend on the mesh. The four-phonon rates are sampled at random, so the lifetime and share of a mode that is scattered mostly that way can be far off.", "It would be 17% higher without four-phonon scattering, the same with one isotope of each element, and the same by relaxation times. Tunnelling between modes gives 35% of it, or 0.15 W/(m K), which is left out of the shares of the heat above. Our own correction for the longest sound waves, which phono3py's mesh samples poorly, gives 8% of the conductivity. In grains of 100 nm, whose walls scatter every phonon, it is 0.38 W/(m K), or 90% as much. That includes 0.15 W/(m K) of tunnelling, which was calculated again with the walls' scattering added to the modes' widths. Of the heat in those grains, tunnelling aside, half is carried below 28 cm⁻¹ and nine tenths below 66, and the lowest three branches carry 64%. With tunnelling, the conductivity within such a grain is 0.35 W/(m K) along a, 0.35 along b and 0.46 along c. Tunnelling isn't calculated again for the mean values without four-phonon scattering and with one isotope of each element, but is held at 0.15 W/(m K).", "By the fitted force constants, the lowest optical mode at Γ is 26 cm⁻¹, with 52% of its kinetic energy on Cs (52% on Cs2), 30% on Cl (30% on Cl2) and 18% on Zn; and the lowest mode of the waves that double the cell, at q = (1/2, 1/2, 0), is 24 cm⁻¹, with 50% of its kinetic energy on Cs (50% on Cs2), 32% on Cl (29% on Cl2) and 18% on Zn. Under 40 cm⁻¹ the fit can be off by tens of cm⁻¹, and can hide a weak instability. A mode can be low because its atoms are heavy, so these shares needn't show which atom is held most loosely.", "At 300 K its phonons are strongly damped. Heat then also shifts their frequencies, which is left out, and can change the value by a third or more.", "A separate calculation of its harmonic spectrum, by frozen waves, found no imaginary mode at its own wavevectors."]}, "run_times": {"this_property": ["Drawing of randomly displaced supercells: 2 s on 4 vCPUs (AMD EPYC).", "r²SCAN+rVV10 single point, 70 runs: from 9 s (54 atoms, 2 k-points) to 33 s (90 atoms, 4 k-points) on 16 vCPUs (AMD EPYC), summing to 19 min.", "r²SCAN DFPT permittivity and Born charges with their ground state (18 atoms, 16 k-points, further k-points of its own for the field's response): 32 s on 16 vCPUs (AMD EPYC).", "phono3py and FourPhonon, phonon Boltzmann transport with three-phonon scattering and randomly sampled four-phonon processes, after a fit of force constants to given forces (18 atoms, 490 three-phonon q-points): 3.8 min on 16 vCPUs (Intel Xeon).", "Together these used 6.3 vCPU-hours."]}}